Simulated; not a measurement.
{"formula": "LaCeCu2Bi2Sb2", "space_group": "P4mm", "property": "electric field gradients and quadrupole couplings", "method": {"name": "r²SCAN+rVV10", "program": "dft", "known_error": "In our tests on 74 crystals, none a known magnet or with a U, 83 quadrupole couplings lay typically 10% from the measured ones, but small ones can be far off, and in four salts with nearly degenerate d orbitals Fe's Mössbauer splittings were mostly 1.6 to 3 times too large."}, "notes": ["The gradients are for atoms at rest. Vzz is the tensor's principal value of largest size. A coupling is the size of eQVzz/h, for the isotope's tabulated quadrupole moment Q (Stone, IAEA, INDC(NDS)-0833, 2021, and for Bi arXiv:2503.19488). A site's number counts its element's sites in the structure's order. The gradients are calculated with harder PAW data than usual, which can change the gradients at elements other than Bi by about a tenth.", "Spin–orbit coupling is left out, which can move the gradients at and beside Ce, Bi and Sb. In our tests it moved some heavy elements' by next to nothing, and Bi's in Bi₂Se₃ by over half.", "The gradients are those of the magnetic state, whose order, uneven filling of the orbitals or slight distortion can give a site a gradient or an asymmetry that the structure's symmetry forbids. Where it makes a site's atoms differ, the largest is given. An NQR line leaves out the hyperfine field of that order, which would split it.", "The remaining notes are on the crystal's structure and ground state.", "r²SCAN leaves the 4f electron of trivalent Ce at the Fermi level, which can make an insulator a metal. A partly filled 4f shell has several states in r²SCAN, and a calculation can end in one that is up to 0.1 eV per atom above the lowest.", "r²SCAN+rVV10 can give a metal moments that are too large, or that the real one lacks, and can choose the wrong order."], "caution": "Some of these results are doubtful; see the notes after them.", "values": {"sites": {"La": {"Vzz_1e21_V_per_m2": 1.12, "asymmetry": 0.0, "isotope": "139La", "quadrupole_coupling_size_MHz": 5.56, "highest_NQR_line_MHz": 1.19}, "Ce": {"Vzz_1e21_V_per_m2": null}, "Cu": {"Vzz_1e21_V_per_m2": -0.43, "asymmetry": 0.05, "isotope": "63Cu", "quadrupole_coupling_size_MHz": 2.27, "highest_NQR_line_MHz": 1.13}, "Bi": {"Vzz_1e21_V_per_m2": -81.7, "asymmetry": 0.03, "Vzz_axis": "along c", "isotope": "209Bi", "quadrupole_coupling_size_MHz": 833, "highest_NQR_line_MHz": 139}, "Sb1": {"Vzz_1e21_V_per_m2": 6.21, "asymmetry": 0.0, "isotope": "121Sb", "quadrupole_coupling_size_MHz": 81.5, "highest_NQR_line_MHz": 24.5}, "Sb2": {"Vzz_1e21_V_per_m2": 4.49, "asymmetry": 0.0, "isotope": "121Sb", "quadrupole_coupling_size_MHz": 58.9, "highest_NQR_line_MHz": 17.7}}}, "structure": {"cell": {"a": 4.478, "c": 10.058}, "sites": [["La", "1a", 0, 0, 0], ["Ce", "1b", 0.5, 0.5, 0.472], ["Cu", "2c", 0.5, 0, 0.2404], ["Bi", "2c", 0.5, 0, 0.7335], ["Sb", "1a", 0, 0, 0.3848], ["Sb", "1b", 0.5, 0.5, 0.0971]], "relaxed_in": "r²SCAN+rVV10", "starting_structure": "a calculated one from the Open Quantum Materials Database"}, "ground_state": {"method": "r²SCAN+rVV10", "program": "dft", "energy_above_hull_meV_per_atom": 0, "magnetic_order": "antiferromagnetic", "kind_of_order_is_decided_in_this_method": false}, "notes_on_the_results": {"notes": ["In 10²¹ V/m², Vzz comes out as +0.97 (asymmetry 0.00) at Ce. That isn't given as a value, since the f shell may be partly filled, and this calculation can't be relied on for which of its orbitals are filled.", "By Löwdin's projections, Bi's p orbital along the axis of Vzz holds 1.34 electrons, and the two across it 0.99 each on average. These counts move charge from anions to cations, so they compare only between sites with like neighbours, and to about 0.03 electron. In our tests such counts followed large changes of a gradient, but not always those of about 10%.", "At La, Cu, Sb1 and Sb2, a coarser mesh of k-points may change the gradient by up to a quarter, or by 0.04 × 10²¹ V/m² where it is small.", "The remaining notes are on the crystal's structure and ground state.", "The magnetic order is undecided, since the states that were compared may fill their orbitals differently.", "Spin–orbit coupling takes the ground state's density of states at the Fermi level from 0.38 to 0.00 per eV per atom."]}, "run_times": {"this_property": ["r²SCAN+rVV10 single point with electric field gradients, 2 runs (16 atoms, spin-polarised, 800 eV cutoff): 4.4 min (216 k-points) and 10 min (490 k-points) on 16 vCPUs (Intel Xeon).", "r²SCAN+rVV10 single point (16 atoms, 216 k-points, spin-polarised): 3.5 min on 16 vCPUs (Intel Xeon).", "Together these used 4.9 vCPU-hours."]}}